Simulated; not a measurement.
{"formula": "Ac2FeRhO6", "space_group": "P2_1/c", "property": "relaxed structure and formation energy", "method": {"name": "r²SCAN+U (U = 2.5 eV on Fe)", "program": "dft", "known_error": "On oxides and halides with a U in our tests, it missed measured formation enthalpies by 0.03 eV per atom and volumes by 1% on average."}, "notes": ["A learned potential took the relaxation's first steps, and DFT finished it. No distortion of lower symmetry was looked for, except any that an order of spins or orbitals brings, so the crystal may be unstable against one.", "The values with spin–orbit coupling rest on a further run, with no atom moved and the spins started along c. All the others leave it out.", "The hull is built from a list of measured and predicted phases of these elements, in the same method. Most of those were relaxed by a learned potential and then loosely by DFT, which in a few left the potential's cell as it was.", "The energies of the metals with a U, and of O₂, F₂ and Cl₂, each have a shift that is fitted to measured formation enthalpies.", "A label such as O1 counts that element's sites, in the structure's order.", "The formation energy is relative to Fe's fitted energy, fcc Rh, fcc Ac and O₂'s fitted energy.", "Our list of phases has no other structure of this formula, so none was compared.", "Actinium has no stable isotope, so this crystal is radioactive.", "Its gap is called direct or indirect in the zone of the magnetic cell, which is twice as large as the crystal's primitive cell and folds its bands.", "In our tests on oxides, the gap in r²SCAN with a U missed measured ones by 0.5 eV on average, and was about as often too wide as too narrow.", "r²SCAN+U can choose the wrong magnetic order, or give one to a crystal that really has none."], "values": {"formation_energy_eV_per_atom": -2.659, "energy_above_hull_meV_per_atom": 0, "band_gap_eV": 1.48, "gap_is_direct": false, "least_direct_gap_eV": 1.54, "density_g_per_cm3": 9.17, "volume_Å3_per_atom": 12.83, "magnetic_order": "antiferromagnetic", "kind_of_order_is_decided_in_this_method": true, "net_moment_μB_per_formula_unit": 0.0, "formation_energy_with_spin_orbit_eV_per_atom": -2.656, "band_gap_with_spin_orbit_eV": 1.43, "dimensions_of_bonding": 3, "is_polar": false, "nearest_neighbours_Å": {"Fe–O": 2.0, "Rh–O": 2.05, "Ac–O": 2.53}, "neighbours": {"Fe": "6 O (2 at 2.00 and 4 at 2.01 Å) [FeO₆ octahedron]", "Rh": "6 O at 2.05 Å [RhO₆ octahedron]", "Ac": "12 O at 2.53 to 3.19 Å [distorted AcO₁₂ cuboctahedron]", "O1": "1 Fe at 2.01 Å, 1 Rh at 2.05 Å (Fe–O–Rh 162°) and 4 Ac at 2.57 to 3.19 Å", "O2": "1 Fe at 2.01 Å, 1 Rh at 2.05 Å (Fe–O–Rh 163°) and 4 Ac at 2.57 to 3.19 Å", "O3": "1 Fe at 2.00 Å, 1 Rh at 2.05 Å (Fe–O–Rh 160°) and 3 Ac (1 at 2.53, 1 at 2.72 and 1 at 2.96 Å)"}, "shortest_distances_of_other_pairs_Å": {"Rh–Ac": 3.37, "Fe–Ac": 3.38, "Ac–Ac": 3.98, "Fe–Rh": 3.99}, "lowest_mixture_of_other_formulas": [{"formula": "AcFeO3", "space_group": "R-3c", "share_of_atoms": 0.5, "formation_energy_eV_per_atom": -2.849, "structure_is_by_analogy": true}, {"formula": "AcRhO3", "space_group": "Pnma", "share_of_atoms": 0.5, "formation_energy_eV_per_atom": -2.445, "structure_is_by_analogy": true}], "energy_above_that_mixture_meV_per_atom": -12}, "structure": {"cell": {"a": 5.704, "b": 5.633, "c": 9.811, "beta": 125.5}, "sites": [["Fe", "2a", 0, 0, 0], ["Rh", "2d", 0.5, 0, 0.5], ["Ac", "4e", 0.247, 0.0174, 0.7504], ["O", "4e", 0.1938, 0.2311, 0.4673], ["O", "4e", 0.2346, 0.7272, 0.4673], ["O", "4e", 0.3078, 0.0047, 0.2472]], "relaxed_in": "r²SCAN+U (U = 2.5 eV on Fe)", "before_relaxation": {"source": "a calculated one from the Alexandria database", "space_group": "P2_1/c", "cell": {"a": 5.733, "b": 5.706, "c": 9.893, "beta": 125.33}, "sites": [["Fe", "2a", 0, 0, 0], ["Rh", "2d", 0.5, 0, 0.5], ["Ac", "4e", 0.2453, 0.0299, 0.7502], ["O", "4e", 0.1789, 0.2214, 0.4635], ["O", "4e", 0.2417, 0.7161, 0.464], ["O", "4e", 0.3137, 0.0099, 0.2465]]}}, "notes_on_the_results": {"notes": ["Through its 6 O, Fe shares faces with 8 Ac, and corners with 6 Rh. Through its 6 O, Rh shares faces with 8 Ac, and corners with 6 Fe. Through its 12 O, Ac shares faces with 4 Fe, 4 Rh and 6 Ac, and corners with 12 Ac.", "The relaxed crystal is itself among the listed phases, one from Alexandria.", "Occupations of the d shells' natural orbitals, out of 1 for each spin, with U = 2.5 eV on Fe: Fe, majority 1.00 × 3, 0.98 × 2 and minority 0.24 × 2, 0.13 × 2, 0.12."]}, "run_times": {"relaxation_and_ground_state": ["The learned potential PET-OMat, first guess at the structure, which DFT may not use (20 atoms): 7 s on 4 vCPUs (AMD EPYC).", "r²SCAN+U single point, 5 runs (20 atoms): from 43 s (36 k-points, light settings) to 13 min (36 k-points, spin-polarised) on 4 vCPUs (Intel Xeon), summing to 17 min.", "r²SCAN+U single point, 9 runs (spin-polarised): from 32 s (20 atoms, 36 k-points, light settings) to 3.3 min (40 atoms, 80 k-points) on 16 vCPUs (Intel Xeon), summing to 9.7 min.", "r²SCAN+U relaxation (20 atoms, 36 k-points, spin-polarised, 7 steps): 2.6 min on 16 vCPUs (Intel Xeon).", "r²SCAN+U single point with band energies, 4 runs (40 atoms, spin-polarised): from 80 s (12 k-points, bands at 13 k-points) to 8.8 min (80 k-points, bands at 72 k-points) on 16 vCPUs (Intel Xeon), summing to 16 min.", "r²SCAN+U+SOC single point with band energies (40 atoms, 12 k-points, bands at 13 k-points): 17 min on 16 vCPUs (Intel Xeon).", "Together these used 13 vCPU-hours."]}}